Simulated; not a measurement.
{"formula": "Rb2PtCl6", "space_group": "Fm-3m", "property": "point defect", "of": {"defect": "Rb vacancy"}, "method": {"name": "r²SCAN+rVV10 supercell at one k-point, searched from several starting structures in PBEsol, corrected for its size, and set against HSE06's band edges", "program": "VASP 6.6.1, with our DFT code for the band edges and the permittivity, and pydefect 0.10.1 for the correction", "known_error": "This sort of defect wasn't checked systematically, but donors' levels deeper than 0.1 eV were 0.4 eV from measured ones on average, and anion vacancies' 0.6 eV, and localised holes were up to 0.8 eV too deep; formation energies were 0.5 eV off for Schottky and Frenkel pairs, nearly all in halides, and a like calculation of neutral oxygen vacancies was 0.8 eV off."}, "notes": ["Charges from +1 to −1 were calculated, in a supercell of 54 atoms whose images lie 12.0 Å apart. There, at one mean-value k-point, away from Γ, VASP relaxed seven defect structures with PBEsol, and then, with r²SCAN+rVV10, the best at each charge that the defect held. A relaxation stops, often at its first step in the second functional, once it is predicted to gain under 4 meV more in the first or 8 meV in the second, and that gain is counted. One that runs out of steps may have up to 50 meV left. The size correction (after Kumagai and Oba) uses a static permittivity of 5.4.", "Cl₂ is taken as no richer than at 1000 K and 1 bar, and all else is at 0 K.", "In such a compound of Pt, HSE06's gap may be too wide as well as too narrow, and the levels' depths err with it. The edges' error also passes into the formation energies of charged states, and of those with a shallow or localised carrier.", "The remaining notes are on the crystal's structure and ground state.", "In our tests on compounds of Rh, Ir, Pd, Pt or Au with oxygen or a halogen, the gap in r²SCAN+rVV10 was typically 30 to 50% narrower than HSE06's, which may itself be too wide.", "With spin–orbit coupling a gap in r²SCAN+rVV10 is usually too narrow, so it needn't be nearer the real one than the gap without."], "caution": "Some of these results are doubtful; see the notes after them.", "structure": {"cell": {"a": 9.824}, "sites": [["Rb", "8c", 0.25, 0.25, 0.25], ["Pt", "4a", 0, 0, 0], ["Cl", "24e", 0.2374, 0, 0]], "relaxed_in": "r²SCAN+rVV10", "starting_structure": "a measured one from the Crystallography Open Database"}, "values": {"host_band_gap_eV": 3.15, "stable_charges": [0, -1], "further_charges_may_be_stable": true, "transition_levels": [{"charges": "0/-1", "above_valence_band_eV": 0.97, "below_conduction_band_eV": 2.18, "kind": "hole localised at the defect"}], "formation_energy_with_fermi_level_at_valence_band_top_eV": {"0": 2.81, "-1": 3.79}, "formation_energy_with_fermi_level_in_mid_gap_eV": 2.21, "growth_for_these_energies": {"favours_the_defect": "most", "chemical_potentials_from_elements_at_0_K_eV": {"Rb": -3.4}, "in_equilibrium_with": ["Cl₂ gas at 1000 K and 1 bar", "elemental Pt"]}, "opposite_growth": {"chemical_potentials_from_elements_at_0_K_eV": {"Rb": -3.35}, "in_equilibrium_with": ["elemental Pt", "solid RbCl from the Materials Project"], "adds_to_formation_energy_eV": 0.05}, "unpaired_electrons": {"0": 1, "-1": 0}}, "ground_state": {"method": "r²SCAN+rVV10", "program": "our DFT code", "energy_above_hull_meV_per_atom": 0, "magnetic_order": "none"}, "notes_on_the_results": {"notes": ["Aligned by the mean electrostatic potential, HSE06's valence-band top lies 0.74 eV below r²SCAN+rVV10's, and its conduction-band bottom 0.41 eV above r²SCAN+rVV10's, whose gap is 2.01 eV with the supercell's settings. These values leave out spin–orbit coupling, which narrows the ground state's gap by 0.14 eV. Unless it is said below, a deep level stays put while those edges move, so its depth changes by that edge's shift.", "At the level (0/−1) the hole is localised on and around one Pt (one with 6 Cl neighbours). Its energy is taken from the orbital that it empties, in the distorted cell with that orbital filled, since r²SCAN would spread it out, and moves with the valence-band top from r²SCAN to HSE06. In our tests holes that spread this far over their neighbours came out 0.2 to 0.3 eV too deep in a cell of the usual size. It isn't known whether the defect can turn positive, since no starting structure put a second hole into the first one's distortion.", "At a charge of −1, its 12 nearest Cl (at first 3.48 Å away) move about 0.05 Å outwards. At a charge of 0 the defect has the localised hole. 34% of its orbital is on one Pt, with 30% in all on two Cl nearby. The Pt's 6 bonds to Cl, of 2.33 Å, change by between −0.04 and +0.01 Å.", "The following capture's numbers are only for information, and aren't settled, since the carrier is loosely trapped, and in GaN such a one's emission came out 0.8 eV too low. At a charge of 0 the defect can capture an electron from the conduction-band bottom, which frees 2.18 eV. The atoms then move, by 3.6 amu^½ Å in mass-weighted distance, and give 0.31 eV to phonons, so the emission peaks at 1.87 eV. Of that relaxation, 0.21 eV is the correction for the cell's size, mostly for the ions' polarisation beyond it. The motion and its forces are only those within the cell. By the forces that set off that motion, the phonons' mean energy is 21 meV, and so the Huang–Rhys factor is 15. That makes the band 0.19 eV wide at half its height in the cold, and 0.31 eV at 300 K. The two states' parabolas cross 2.8 eV up, which is the classical barrier to capture without light. Any error in HSE06's gap passes into these energies.", "By this method a hole also traps itself in the perfect crystal, by perhaps 0.18 eV, so no more than the rest of its depth binds it to the defect."]}, "run_times": {"this_property": ["Our DFT code, r²SCAN single point, 2 runs (9 atoms): 5 s (4×4×4 k-mesh) and 9 s (6×6×6 k-mesh) on 4 vCPUs (AMD EPYC).", "Our DFT code, r²SCAN single point with band energies, 2 runs (9 atoms, 4×4×4 k-mesh): 6 s (bands at 3 k-points) and 9 s (bands at 20 k-points) on 4 vCPUs (AMD EPYC).", "Our DFT code, HSE06 single point (9 atoms, 4×4×4 k-mesh): 18 s on 16 vCPUs (AMD EPYC).", "Our DFT code, r²SCAN single point with band energies (9 atoms, 5×5×5 k-mesh, bands at 4 k-points): 9 s on 4 vCPUs (AMD EPYC).", "Our DFT code, r²SCAN DFPT Γ-point phonons, permittivity and Born charges with their ground state (9 atoms, 4×4×4 k-mesh, further k-points of its own for the field's response): 18 s on 16 vCPUs (AMD EPYC).", "pydefect, finite-size charge corrections, 15 runs: 2 to 3 s each on 4 vCPUs, summing to 32 s.", "Its runs, timed or not, include those on the perfect crystal, and any on an element, but not those behind its hull of competing phases."]}}